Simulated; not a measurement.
{"formula": "Au3Al2", "space_group": "Pnma", "property": "optical response and colour of a metal", "method": {"name": "r²SCAN", "program": "dft", "known_error": "In our tests on 21 metals, its reflectance near 633 nm missed the measured one by 4 percentage points in the median, but by 19 to 28 in copper, TiN and AuAl₂, and in an earlier test by 38 in VN."}, "notes": ["The spectrum is that of independent particles, without local fields or spin–orbit coupling. The free electrons' damping isn't calculated, but taken as 0.1 eV. The transitions between bands are smeared by 0.1 eV, and their lifetimes, which would smooth peaks and dips, are left out.", "A reflectance is a flat surface's at normal incidence, and the colour is that of its mirror reflection in daylight. They and ε are means over polarisations. The film is free-standing and has that mean ε, and the sunlight is AM1.5G. The sphere is far smaller than the wavelength, and a value for a range is a mean over photon energy.", "r²SCAN puts the filled d bands of Au too high, so any transitions from them begin too low, in a true metal by some tenths of an eV.", "The lowest plasmon is taken as the first energy at which ε₁ rises through zero with an ε₂ under 2, or under 5 if that zero is sharp."], "values": {"unscreened_plasma_energy_of_free_electrons_eV": 4.57, "least_unscreened_plasma_energy_over_polarisations_eV": 4.31, "polarisation_of_plasmon_and_onset": "along b", "lowest_plasmon_eV": null, "interband_onset_eV": null, "reflectance_percent": {"450 nm": 67, "550 nm": 66, "633 nm": 70, "650 nm": 70}, "permittivity_at_633_nm": {"ε1": -14, "ε2": 23}, "interband_ε2": {"0.5 eV": 139, "0.75 eV": 72, "1 eV": 53, "1.25 eV": 46, "1.5 eV": 35, "2 eV": 22, "3 eV": 11, "5 eV": 4.8}, "plasmonic_quality_−ε1/ε2_at_633_nm": 0.62, "colour_CIELAB": {"L*": 86, "a*": 1, "b*": 0, "C*": 1}, "sunlight_absorbed_by_an_opaque_piece_percent": 29, "daylight_through_a_10_nm_film_percent": 19, "width_of_hyperbolic_range_eV": 0.0, "absorption_of_a_small_sphere_in_water_um2_per_um3": {"400 to 700 nm": 14, "700 to 1350 nm": 3.2}, "mean_interband_ε2_from_800_to_2500_nm": 62}, "structure": {"cell": {"a": 11.224, "b": 3.524, "c": 8.827}, "sites": [["Au", "4c", 0.0119, 0.25, 0.1276], ["Au", "4c", 0.2238, 0.25, 0.8509], ["Au", "4c", 0.3685, 0.25, 0.1139], ["Al", "4c", 0.3138, 0.25, 0.5725], ["Al", "4c", 0.4575, 0.25, 0.8472]], "relaxed_in": "r²SCAN", "starting_structure": "a calculated one from the Alexandria database"}, "ground_state": {"method": "r²SCAN", "program": "dft", "energy_above_hull_meV_per_atom": 34, "magnetic_order": "none"}, "notes_on_the_results": {"notes": ["The free electrons' plasma energy is 4.57 eV (4.3 along a, 4.8 along b and 4.6 along c). The plasmon is given for light polarised along b, where the crystal conducts best. That polarisation's ε₁ first rises through zero at 10.60 eV, but with an ε₂ of 2.3 that is too damped to count as a plasmon. With such a loss a zero counts only if its width is under a fifth of its energy, and this one's width is more than that energy. That polarisation has no plasmon up to 20 eV.", "For light polarised along b, the ε₂ of the transitions between bands is already over 1 at 0.3 eV, the lowest energy that is looked at, so no onset is given.", "At 633 nm, depending on the polarisation, it reflects 73% along a, 70% along b and 66% along c, a contrast of 7 points.", "The absorption of a small sphere of it in water has no strong, clear peak between 0.5 and 5 eV, but rises to 107 μm² per μm³ by 5 eV. The sphere's plasmon needs ε₁ near −3.5 and a small ε₂.", "The remaining notes are on the crystal's structure and ground state.", "Another structure of this formula, one built by analogy with a form of Au₃Ga₂, in space group Pnma too but with its atoms arranged differently, lies 27 meV per atom below the crystal."]}, "run_times": {"this_property": ["r²SCAN single point with independent-particle optics (20 atoms, 180 k-points, 90-point k-mesh for the optics, 231 bands, k·p interpolation between the k-points): 59 s on 16 vCPUs (Intel Xeon)."]}}